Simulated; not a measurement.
{"formula": "Pd15PtBi4", "space_group": "P4/mmm", "property": "Bader charges", "method": {"name": "r²SCAN, with Bader's analysis of the density", "program": "our DFT code", "known_error": "In our tests on over 100 crystals, our DFT code's and VASP's mean charges of an element differed by 0.01 e in the median, and by about 0.3 e at most, in perchlorates, where our DFT code's match a calculation with all the electrons."}, "notes": ["Sites are numbered by element in the order of the structure's list, and are given only where an element's atoms differ by 0.05 e or more.", "A Bader charge is not an oxidation state: in a salt it's usually smaller, and in an alloy it also counts how the atoms share the space.", "Our own script averages the atoms' charges, and gives any maximum of the density on a bond between two like atoms of a non-metal or metalloid to those atoms.", "Electrons between the atoms, as in an electride, count as an atom's unless the density has a maximum there.", "The values leave out spin–orbit coupling."], "structure": {"cell": {"a": 4.064, "c": 20.318}, "sites": [["Pd", "1a", 0, 0, 0], ["Pd", "2e", 0, 0.5, 0.5], ["Pd", "2g", 0, 0, 0.2002], ["Pd", "2g", 0, 0, 0.4004], ["Pd", "4i", 0, 0.5, 0.0938], ["Pd", "4i", 0, 0.5, 0.2979], ["Pt", "1c", 0.5, 0.5, 0], ["Bi", "2h", 0.5, 0.5, 0.187], ["Bi", "2h", 0.5, 0.5, 0.3961]], "relaxed_in": "r²SCAN", "starting_structure": "a calculated one from the Alexandria database"}, "values": {"mean_charges_e": {"Pd": -0.16, "Pt": -0.31, "Bi": 0.69}, "charges_of_unlike_sites_e": {"Pd1": 0.05, "Pd2": -0.21, "Pd3": -0.21, "Pd4": -0.22, "Pd5": -0.09, "Pd6": -0.2}, "mean_basin_volumes_Å3": {"Pd": 16.2, "Pt": 17.8, "Bi": 18.6}}, "ground_state": {"method": "r²SCAN", "program": "our DFT code", "energy_above_hull_meV_per_atom": 15, "magnetic_order": "none"}, "notes_on_the_results": {"notes": ["The remaining notes are on the crystal's structure and ground state.", "Spin–orbit coupling takes the ground state's density of states at the Fermi level from 0.37 to 0.47 per eV per atom."]}, "run_times": {"this_property": ["Our DFT code, r²SCAN single point with Bader charges (20 atoms, 676 k-points): 44 s on 16 vCPUs (Intel Xeon)."]}}